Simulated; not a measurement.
{"formula": "Ba6TeSe4", "space_group": "Cmcm", "property": "Bader charges", "method": {"name": "r²SCAN+rVV10, with Bader's analysis of the density", "program": "our DFT code", "known_error": "In our tests on over 100 crystals, our DFT code's and VASP's mean charges of an element differed by 0.01 e in the median, and by about 0.3 e at most, in perchlorates, where our DFT code's match a calculation with all the electrons."}, "notes": ["Sites are numbered by element in the order of the structure's list, and are given only where an element's atoms differ by 0.05 e or more.", "A Bader charge is not an oxidation state: in a salt it's usually smaller, and in an alloy it also counts how the atoms share the space.", "Our own script averages the atoms' charges, and gives any maximum of the density on a bond between two like atoms of a non-metal or metalloid to those atoms.", "Electrons between the atoms, as in an electride, count as an atom's unless the density has a maximum there.", "The values leave out spin–orbit coupling.", "The remaining notes are on the crystal's structure and ground state.", "r²SCAN+rVV10 can give a metal moments that are too large, or that the real one lacks, and can choose the wrong order."], "caution": "The crystal's structure or ground state is in some doubt; see the notes after the results.", "values": {"mean_charges_e": {"Ba": 1.29, "Te": -1.5, "Se": -1.5}, "charges_of_unlike_sites_e": {"Ba1": 1.37, "Ba2": 1.17, "Ba3": 1.36, "Ba4": 1.24}, "mean_basin_volumes_Å3": {"Ba": 31.7, "Te": 59.3, "Se": 43.0}, "electrons_outside_the_atoms_per_formula_unit": 0.23}, "structure": {"cell": {"a": 4.691, "b": 15.359, "c": 23.713}, "sites": [["Ba", "4a", 0, 0, 0], ["Ba", "4c", 0, 0.1696, 0.25], ["Ba", "8f", 0, 0.2738, 0.5815], ["Ba", "8f", 0, 0.4581, 0.1627], ["Te", "4c", 0, 0.8398, 0.25], ["Se", "8f", 0, 0.0921, 0.1245], ["Se", "8f", 0, 0.3626, 0.0426]], "relaxed_in": "r²SCAN+rVV10", "starting_structure": "a calculated one from the Alexandria database"}, "ground_state": {"method": "r²SCAN+rVV10", "program": "our DFT code", "energy_above_hull_meV_per_atom": 46, "magnetic_order": "ferromagnetic", "kind_of_order_is_decided_in_this_method": false}, "notes_on_the_results": {"notes": ["The density has maxima away from the nuclei, whose 0.23 electrons per formula unit belong to no atom.", "The remaining notes are on the crystal's structure and ground state.", "The magnetic order is undecided, since a rougher run with opposed spins, which are slight within the atomic spheres, ended near or below parallel spins and wasn't followed up."]}, "run_times": {"this_property": ["Our DFT code, r²SCAN+rVV10 single point with Bader charges (22 atoms, 225 k-points, spin-polarised): 5.6 min on 16 vCPUs (AMD EPYC)."]}}